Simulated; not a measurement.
{"formula": "TiNbCP", "space_group": "P-3m1", "property": "plasma frequency and Fermi velocity", "method": {"name": "r²SCAN", "program": "The DFT code and BoltzTraP2 26.3.1", "known_error": "In our tests on 28 metals, its plasma frequencies missed the measured ones by 13% in the median and were mostly too high, most of all in the magnets Fe and FeSn, at 1.7 and 2.6 times the measured."}, "notes": ["BoltzTraP2 interpolated the bands from 1661 irreducible k-points. The sums over the Fermi surface are at 300 K, without spin–orbit coupling. The plasma frequency is Drude's, unscreened. All electrons are taken to have one mean free path λ, which isn't calculated. Correlations that make electrons heavier are left out."], "values": {"plasma_frequency_eV": 2.81, "rms_fermi_velocity_1e5_m_per_s": 4.41, "resistivity_times_mean_free_path_1e-16_ohm_m2": 28.9, "lowest_plasma_frequency_eV": 2.76, "highest_plasma_frequency_eV": 2.91, "resistivity_times_mean_free_path_along_best_axis_1e-16_ohm_m2": 28.5, "resistivity_times_mean_free_path_along_worst_axis_1e-16_ohm_m2": 29.0}, "structure": {"cell": {"a": 3.251, "c": 11.479}, "sites": [["Ti", "2d", "1/3", "2/3", 0.0992], ["Nb", "2d", "1/3", "2/3", 0.3977], ["C", "1a", 0, 0, 0], ["C", "1b", 0, 0, 0.5], ["P", "2d", "1/3", "2/3", 0.7546]], "relaxed_in": "r²SCAN", "starting_structure": "a calculated one from the Open Quantum Materials Database"}, "ground_state": {"method": "r²SCAN", "program": "dft", "energy_above_hull_meV_per_atom": 13, "magnetic_order": "none"}, "notes_on_the_results": {"notes": ["The plasma frequency is 2.76 eV in the ab plane and 2.91 along c, with a root mean square of 2.81. On their own k-mesh, these sums have 0.20 states per eV and atom at the Fermi level.", "The resistivity times λ is 29.0 × 10⁻¹⁶ Ω m² in the ab plane and 28.5 along c, with a harmonic mean of 28.9."]}, "run_times": {"this_property": ["r²SCAN single point with band energies (8 atoms, 576 k-points, bands at 88 k-points): 16 s on 4 vCPUs (Intel Xeon).", "r²SCAN single point with band energies, 6 runs (8 atoms, 576 k-points): from 6 s (bands at 320 k-points) to 14 s (bands at 1,661 k-points) on 16 vCPUs, summing to 63 s.", "BoltzTraP2, band interpolation and Boltzmann transport, 4 runs (8 atoms, 5 bands): from 4 s (88 irreducible k-points) to 18 s (1,661 irreducible k-points) on 4 vCPUs (AMD EPYC), summing to 34 s.", "Together these used 20 vCPU-minutes."]}}